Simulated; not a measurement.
{"reaction": "[Cu(C₅H₇O₂)(H₂O)] + C₅H₇O₂⁻ ⇌ [Cu(C₅H₇O₂)₂]⁻ + H₂O", "what": "Binding of C₅H₇O₂⁻, to give Cu(I) with 2 × acetylacetonate, at a net charge of −1", "ligand": {"name": "acetylacetonate", "as_a_neutral_molecule": "C₅H₈O₂", "SMILES_without_its_movable_protons,_and_with_its_donors_numbered": "CC(=[O:1])[CH-:3]C(C)=[O:2]"}, "about": "An equilibrium in water at 25 °C and infinite dilution, of the sort that decides what wet etches, cleans and polishes dissolve and keep in solution. A complex here has one central atom, and is given in its lowest form found, with whatever number of bound waters that has. Ions and ligands are crossed to fill series, so many of these species would really precipitate, polymerise or react further, or form too slowly to be seen, and none of that is considered.", "series": ["Binding of C₅H₇O₂⁻, to give M(I) with 2 × acetylacetonate, at a net charge of −1", "Binding of L, with a charge of −1, to give Cu(I) with 2 × L, at a net charge of −1", "Binding of C₅H₇O₂⁻, to give Cu(I) with n × acetylacetonate, at a net charge of +1 − n"], "method": {"solvent": "There are two models of the water, both inside a continuum. The fuller one gives each solute 12 explicit outer waters, beyond any that are bound to its centre. The other has no outer waters. The continuum has no hydrogen bonds, and hydrates small or highly charged ions too weakly, so without outer waters a reaction that neutralises charge is often too favourable by many powers of ten.", "structures": "The learned potential OrbMol-v2, with a cheap continuum and corrections from DFT, searched the number of bound waters, the donors, the protons' places, the shape and the conformation. The lowest forms were then relaxed in B3LYP-D4 by PySCF, in C-PCM water with SMD's radii, with def2-SVP on H to F, def2-TZVP on heavier atoms (less the main groups' f functions), and diffuse functions on N, chalcogens and halogens. They were ranked by their free energy in ωB97M-V, the main method, less 8 kJ/mol for each bound water, which is our estimate of its gain from outer waters. The lowest was given outer waters, as were any close second and any likely form with one or two more bound waters, which may last only among outer ones. The lowest of those was then taken, by that method and the potential's vibrations, or by DFT's own where those were in doubt. It's used in every method. The model with no outer waters uses the form from which that cluster was begun, which needn't be its own lowest. Except under its clusters, a species is described below as it is with no outer waters.", "outer_waters": "The learned potential searched about 250 arrangements of the outer waters on that form, and B3LYP-D4 relaxed the whole of the likeliest cluster in which the solute keeps its protons and ligands. Its vibrations are from one-sided differences of DFT's forces, less the potential's estimate of their anharmonic error. A solute X has the chemical potential of X(H₂O)₁₂, less that of (H₂O)₁₂ at a twelfth of the liquid's concentration. One minimum so stands for the liquid's many arrangements. Bound waters may come off as it relaxes, which leaves more than 12 outer ones, and those further ones are subtracted at water's own chemical potential. The solute's conformation isn't searched again among the waters, so it may keep an inner hydrogen bond that they would really open. A free ligand, or an ion with only water's ligands, usually has the mean of two or three independent searches. Any CCSD(T) value with outer waters is ωB97M-V's, plus what CCSD(T) changes in the reaction without them, in which each proton is for this counted as H₃O⁺ less H₂O. There is none if a species has another form among the waters.", "free_energies": "All methods share the terms for nuclear motion: a rigid rotor with B3LYP-D4's unscaled harmonic vibrations, from differences of its forces, with Grimme's free-rotor entropy for modes under about 100 cm⁻¹. Small imaginary wavenumbers, which waters' nearly free turns often give, count as real. The terms include the spin's multiplicity and the symmetry number, which for a complex and its clusters is that of its donors on the nearest ideal polyhedron, halved if it's chiral and its ligand isn't. A linear complex has the whole molecule's, if that is larger. Other forms, conformers and orbital degeneracy aren't counted. Solutes are at 1 mol/L, and water is the pure liquid.", "energies": "Final energies are single points by PySCF, in the def2-TZVPD basis with density fitting, in SMD's continuum of water at 25 °C, with SMD18's radii for Br and I and at least 2 Å for each metal. Elements past Kr have def2's scalar-relativistic core potentials, and there is no other relativity, no spin–orbit coupling and no counterpoise correction. The second continuum is C-PCM, with 1.2 times the van der Waals radii (1.32 Å for H, and at least 2.4 Å for metals) and no surface tensions. The values in a vacuum are on the same structures. There most ions with two or more negative charges don't bind their last electrons, which only the basis holds in.", "water": "With outer waters, a water molecule's chemical potential is the step from (H₂O)₁₂ to (H₂O)₁₃, by the means of about 16 searches of each. Without them, it's that of one molecule in the continuum, at 55.34 mol/L.", "properties": "Charges, spins and Wiberg's bond orders are of ωB97M-V's orbitals in SMD, in intrinsic atomic orbitals that are built on the free atoms' Hartree–Fock orbitals. The frontier levels are that calculation's too, where the lowest empty one is often a diffuse state, and the dipole is about the centre of mass.", "tests": "Of 464 species that were searched again with twice the starts, 13 came out over 14 kJ/mol lower with outer waters, which is 2.5 powers of ten in a constant, and 13 as much higher. The largest fall was 25 kJ/mol. Of 925 searches of outer waters on ions that had several, 1 ended over 25 kJ/mol above their middle one, or the lower of two. Such a stray is left out, but wouldn't be noticed in a complex with a ligand, which nearly always has only one. In 189 reactions with no outer waters, ωB97M-V/def2-QZVPPD was 2.9 kJ/mol from the main method on average (4.2% of their free energies' mean size). In 189 reactions with no outer waters, ωB97M-V by Psi4 was 0.9 kJ/mol from the main method on average (1.3% of their free energies' mean size).", "runs": "The runs below include those on rival forms, whose warnings needn't apply to the forms that are used."}, "results": [{"model": "with 12 outer waters", "equation": "[Cu(C₅H₇O₂)(H₂O)] + C₅H₇O₂⁻ ⇌ [Cu(C₅H₇O₂)₂]⁻ + H₂O", "known_error": "Against 553 binding constants that were measured, or follow from measured constants, ωB97M-V's values with 12 outer waters were 2.5 powers of ten off on average (50% of their mean size), with a mean error of +1.8. The other methods' average misses were: PBE0-D3(BJ) 3.3, r²SCAN-D4 2.9, CCSD(T) 2.5 (on 131). Between like-charged cases that differ only in the ion or the ligand, the 2741 changes were off by 67% of their measured mean size, and 92% of the 1754 of a power of ten or more had the right sign. Within one oxidation state, the 2708 changes were off by 67% of their measured mean size, and 92% of the 1736 of a power of ten or more had the right sign. The check of ωB97M-V, whose marks were 2 powers of ten, 50% and 85%, was missed. For the 172 with a ligand that we class, like this one, as binding by two donors, the mean error was +2.3, with a standard deviation of 1.8. For the 16 with this case's charges, the mean error was −0.1, with a standard deviation of 2.0. For the 5 with this ion, the mean error was −1.1, with a standard deviation of 1.3. For the 27 with this ligand, the mean error was +2.8, with a standard deviation of 1.5.", "scatter": "Independent searches of one solute's outer waters scatter by about 6 kJ/mol, which here is a standard deviation of about 1.5 in the value.", "log₁₀ K of binding": {"ωB97M-V": 4.0, "PBE0-D3(BJ)": 3.2, "r²SCAN-D4": 5.1}, "agreement": "The 3 methods agree in sign, and span 1.9, or 47% of ωB97M-V's value. They share the structures and the model of the water, whose errors aren't in that spread."}, {"model": "with no outer waters", "equation": "[Cu(C₅H₇O₂)(H₂O)] + C₅H₇O₂⁻ ⇌ [Cu(C₅H₇O₂)₂]⁻ + H₂O", "known_error": "Against 553 binding constants that were measured, or follow from measured constants, ωB97M-V's values with no outer waters were 9.3 powers of ten off on average (185% of their mean size), with a mean error of +9.3. The other methods' average misses were: PBE0-D3(BJ) 10.0, r²SCAN-D4 10.1, LC-ωPBE-D3(BJ) 10.4, CCSD(T) 9.1 (on 188). Between like-charged cases that differ only in the ion or the ligand, the 2741 changes were off by 121% of their measured mean size, and 93% of the 1754 of a power of ten or more had the right sign. Within one oxidation state, the 2708 changes were off by 120% of their measured mean size, and 93% of the 1736 of a power of ten or more had the right sign. The check of ωB97M-V, whose marks were 2 powers of ten, 50% and 85%, was missed. For the 172 with a ligand that we class, like this one, as binding by two donors, the mean error was +9.8, with a standard deviation of 4.6. For the 16 with this case's charges, the mean error was +8.7, with a standard deviation of 4.2. For the 5 with this ion, the mean error was +1.9, with a standard deviation of 2.8. For the 27 with this ligand, the mean error was +10.1, with a standard deviation of 3.0.", "log₁₀ K of binding": {"ωB97M-V": 5.3, "PBE0-D3(BJ)": 6.0, "r²SCAN-D4": 7.6, "LC-ωPBE-D3(BJ)": 7.0}, "agreement": "The 4 methods agree in sign, and span 2.3, or 43% of ωB97M-V's value. They share the structures and the model of the water, whose errors aren't in that spread.", "in_another_continuum": {"ωB97M-V in C-PCM": 5.3}}], "free_energy's_parts_kJ_per_mol": {"ωB97M-V energy in a vacuum": -79.4, "ωB97M-V SMD solvation": 25.1, "B3LYP-D4 nuclear motion, with spin and symmetry": 24.2, "total with no outer waters": -30.2, "ωB97M-V change to the model with outer waters": 7.2, "total with 12 outer waters": -23.0}, "species": [{"species": "[Cu(C₅H₇O₂)(H₂O)]", "spin": "singlet", "coordination_number": 3, "shape": "distorted T-shaped", "opposite_each_other": ["H₂O and carbonyl O of C₅H₇O₂"], "bonds_to_the_centre": [{"donor": "carbonyl O of C₅H₇O₂", "B3LYP-D4_lengths_Å": [1.943, 2.105], "ωB97M-V_bond_orders": [0.2, 0.1]}, {"donor": "H₂O", "B3LYP-D4_lengths_Å": [1.986], "ωB97M-V_bond_orders": [0.16]}], "ωB97M-V_charges_e": {"Cu": 0.74, "C₅H₇O₂": -0.83, "H₂O": 0.09}, "most_positive_proton": {"on": "O", "ωB97M-V_charge_e": 0.44, "B3LYP-D4_bond_length_Å": 0.971}, "ωB97M-V_levels_eV": {"highest filled": -8.045, "lowest empty": 0.625}, "ωB97M-V_dipole_D": 4.13, "ωB97M-V_SMD_solvation_energy_kJ_per_mol": -63.6, "B3LYP-D4_zero_point_energy_kJ_per_mol": 354.1, "symmetry_number": 1, "searched": {"relaxations by the learned potential": 660, "constitutions ranked by DFT": 53, "forms that DFT began to relax": 10}, "other_forms": [{"form": "[Cu(C₅H₇O₂)(H₂O)₂]", "spin": "singlet", "shape": "tetrahedral", "donors": {"carbonyl O of C₅H₇O₂": 2, "H₂O": 2}, "free_energy_above_it_with_no_outer_waters_kJ_per_mol": {"ωB97M-V": 12.8, "PBE0-D3(BJ)": 13.9, "r²SCAN-D4": 11.0, "LC-ωPBE-D3(BJ)": 16.1}}, {"form": "[Cu(C₅H₇O₂)(H₂O)₂]", "spin": "singlet", "shape": "T-shaped", "donors": {"C of C₅H₇O₂": 1, "H₂O": 2}, "free_energy_above_it_with_no_outer_waters_kJ_per_mol": {"ωB97M-V": 24.4, "PBE0-D3(BJ)": 21.0, "r²SCAN-D4": 22.4, "LC-ωPBE-D3(BJ)": 21.9}}], "forms_compared_with_outer_waters": {"about": "Each is from its own search, and as DFT left it. Their free energies are by ωB97M-V and the learned potential's vibrations, and are unsure by about 10 kJ/mol. ", "forms": [{"form": "[Cu(C₅H₇O₂)(H₂O)]", "spin": "singlet", "shape": "trigonal planar", "donors": {"carbonyl O of C₅H₇O₂": 2, "H₂O": 1}, "free_energy_kJ_per_mol": 0}, {"form": "[Cu(C₅H₇O₂)(H₂O)₂]", "spin": "singlet", "shape": "tetrahedral", "donors": {"carbonyl O of C₅H₇O₂": 2, "H₂O": 2}, "free_energy_kJ_per_mol": 2}]}, "its_clusters_with_outer_waters": [{"hydrogen_bonds_given_to_the_outer_waters": 2, "hydrogen_bonds_taken_from_them": 5, "ωB97M-V_charge_on_them_e": -0.07, "B3LYP-D4_bonds_to_the_centre_Å": {"carbonyl O of C₅H₇O₂": [1.982, 2.083], "H₂O": [1.954]}, "ωB97M-V_chemical_potential_less_that_with_no_outer_waters_kJ_per_mol": -8.2}]}, {"species": "C₅H₇O₂⁻", "spin": "singlet", "ωB97M-V_most_negative_donor's_charge_e": -0.73, "ωB97M-V_levels_eV": {"highest filled": -7.917, "lowest empty": 1.159}, "ωB97M-V_dipole_D": 3.38, "ωB97M-V_SMD_solvation_energy_kJ_per_mol": -252.1, "B3LYP-D4_zero_point_energy_kJ_per_mol": 285.4, "symmetry_number": 1, "searched": {"relaxations by the learned potential": 176, "constitutions ranked by DFT": 1, "forms that DFT began to relax": 3}, "its_clusters_with_outer_waters": [{"hydrogen_bonds_given_to_the_outer_waters": 0, "hydrogen_bonds_taken_from_them": 6, "ωB97M-V_charge_on_them_e": -0.41, "ωB97M-V_chemical_potential_less_that_with_no_outer_waters_kJ_per_mol": -14.3}, {"hydrogen_bonds_given_to_the_outer_waters": 0, "hydrogen_bonds_taken_from_them": 5, "ωB97M-V_charge_on_them_e": -0.37, "ωB97M-V_chemical_potential_less_that_with_no_outer_waters_kJ_per_mol": -11.1}, {"hydrogen_bonds_given_to_the_outer_waters": 0, "hydrogen_bonds_taken_from_them": 5, "ωB97M-V_charge_on_them_e": -0.37, "ωB97M-V_chemical_potential_less_that_with_no_outer_waters_kJ_per_mol": -7.1}]}, {"species": "[Cu(C₅H₇O₂)₂]⁻", "spin": "singlet", "coordination_number": 3, "shape": "distorted trigonal planar", "bonds_to_the_centre": [{"donor": "carbonyl O of C₅H₇O₂", "B3LYP-D4_lengths_Å": [2.015, 2.019], "ωB97M-V_bond_orders": [0.15, 0.15]}, {"donor": "C of C₅H₇O₂", "B3LYP-D4_lengths_Å": [2.039], "ωB97M-V_bond_orders": [0.14]}], "ωB97M-V_charges_e": {"Cu": 0.79, "C₅H₇O₂, on average": -0.89}, "ωB97M-V_levels_eV": {"highest filled": -8.123, "lowest empty": 0.908}, "ωB97M-V_dipole_D": 13.26, "ωB97M-V_SMD_solvation_energy_kJ_per_mol": -259.8, "B3LYP-D4_zero_point_energy_kJ_per_mol": 579.4, "symmetry_number": 2, "searched": {"relaxations by the learned potential": 616, "constitutions ranked by DFT": 44, "forms that DFT began to relax": 10}, "other_forms": [{"form": "[Cu(C₅H₇O₂)₂(H₂O)]⁻", "spin": "singlet", "shape": "seesaw", "donors": {"carbonyl O of C₅H₇O₂": 3, "H₂O": 1}, "free_energy_above_it_with_no_outer_waters_kJ_per_mol": {"ωB97M-V": 30.3, "PBE0-D3(BJ)": 34.1, "r²SCAN-D4": 34.3, "LC-ωPBE-D3(BJ)": 42.8}}], "B3LYP-D4_harmonic_wavenumbers_cm⁻¹": "20 23 32 67 73 77 81 92 94 114 117 120 139 169 184 208 211 251 355 389 397 412 428 518 556 571 576 639 667 669 674 803 816 921 922 944 950 1011 1014 1023 1024 1026 1027 1031 1036 1194 1221 1229 1275 1353 1355 1355 1358 1388 1408 1422 1424 1425 1426 1429 1431 1447 1467 1535 1544 1593 1621 3030 3030 3030 3030 3104 3104 3108 3108 3142 3147 3148 3149 3155 3206", "B3LYP-D4_atoms_Å": "Cu 0.000 0.000 0.000; C 3.721 2.176 0.009; C 2.599 1.272 -0.449; O 1.618 1.152 0.360; C 2.711 0.640 -1.706; C 1.781 -0.233 -2.311; C 2.105 -0.806 -3.670; O 0.663 -0.594 -1.808; H 3.321 3.187 0.192; H 4.540 2.238 -0.718; H 4.115 1.806 0.971; H 3.618 0.847 -2.272; H 2.096 -1.908 -3.611; H 3.078 -0.473 -4.052; H 1.316 -0.516 -4.385; C -1.110 1.210 2.944; C -1.090 -0.197 2.370; O -0.576 -1.107 3.065; C -1.694 -0.383 1.069; C -1.982 -1.654 0.440; C -2.836 -1.623 -0.817; O -1.603 -2.773 0.864; H -1.761 1.215 3.834; H -0.097 1.486 3.277; H -1.476 1.960 2.230; H -2.273 0.467 0.695; H -3.789 -2.136 -0.606; H -3.049 -0.604 -1.166; H -2.331 -2.185 -1.618", "its_clusters_with_outer_waters": [{"hydrogen_bonds_given_to_the_outer_waters": 0, "hydrogen_bonds_taken_from_them": 8, "ωB97M-V_charge_on_them_e": -0.48, "B3LYP-D4_bonds_to_the_centre_Å": {"carbonyl O of C₅H₇O₂": [2.0, 2.039], "C of C₅H₇O₂": [2.049]}, "ωB97M-V_chemical_potential_less_that_with_no_outer_waters_kJ_per_mol": -20.9}], "the_first_cluster's_B3LYP-D4_atoms_Å": "Cu 0.000 0.000 0.000; C 3.959 -1.621 -0.437; C 2.727 -1.042 0.211; O 1.773 -0.721 -0.580; C 2.698 -0.928 1.618; C 1.641 -0.465 2.417; C 1.775 -0.509 3.916; O 0.531 0.006 1.968; H 3.719 -2.625 -0.824; H 4.798 -1.707 0.264; H 4.252 -1.002 -1.299; H 3.589 -1.267 2.145; H 0.980 -1.153 4.328; H 2.752 -0.888 4.241; H 1.616 0.501 4.328; C -3.316 -1.151 0.053; C -2.752 0.232 0.236; O -3.154 0.916 1.211; C -1.767 0.793 -0.669; C -1.392 0.307 -1.961; C -0.578 1.221 -2.851; O -1.763 -0.811 -2.463; H -2.515 -1.901 0.027; H -4.009 -1.378 0.872; H -3.843 -1.214 -0.911; H -1.547 1.849 -0.484; H 0.311 0.690 -3.222; H -0.265 2.141 -2.340; H -1.190 1.486 -3.729; O -0.820 -3.168 -1.486; H -1.300 -2.354 -1.764; H 0.070 -3.041 -1.881; O -0.335 -5.942 -1.922; H 0.620 -5.704 -1.883; H -0.770 -5.076 -1.803; O -2.175 3.463 1.728; H -2.536 2.574 1.503; H -1.294 3.262 2.115; O -1.757 -0.164 3.411; H -0.895 -0.092 2.926; H -2.404 0.220 2.783; O 2.279 -4.616 1.022; H 2.157 -5.485 1.432; H 1.412 -4.149 1.148; O 0.263 2.704 2.906; H -0.141 2.504 3.780; H 0.380 1.818 2.506; O 1.625 -2.419 -2.747; H 1.704 -1.693 -2.086; H 1.024 -2.100 -3.460; O -0.030 -3.239 1.142; H -0.764 -3.147 1.791; H -0.424 -3.182 0.241; O -1.081 1.816 5.209; H -1.425 1.081 4.644; H -1.858 2.359 5.413; O -0.317 -1.663 -4.589; H -0.720 -2.493 -4.886; H -0.912 -1.333 -3.865; O -2.045 -2.870 3.014; H -1.863 -3.326 3.849; H -1.979 -1.906 3.227; O -4.224 -1.087 -3.677; H -3.368 -0.998 -3.200; H -4.553 -1.962 -3.420; O 2.295 -4.962 -1.747; H 2.101 -4.075 -2.120; H 2.332 -4.825 -0.772"}], "run_times": ["a search by a learned potential (OrbMol-v2, with a cheap continuum), with single points by B3LYP-D4 in C-PCM water in PySCF, 2 runs (24 to 35 atoms): 394 to 1,056 s each on 16 vCPUs (AMD EPYC).", "relaxation of the likeliest forms by B3LYP-D4 in C-PCM water, in PySCF, 2 runs (18 to 24 atoms): 146 to 602 s each on 8 vCPUs (AMD EPYC).", "a search by a learned potential (OrbMol-v2, with a cheap continuum), with single points and forces by B3LYP-D4 in C-PCM water in PySCF, 3 runs (24 to 35 atoms): 480 to 1,538 s each on 16 vCPUs (AMD EPYC).", "a search by a learned potential (OrbMol-v2, with a cheap continuum), with single points by B3LYP-D4 in C-PCM water in PySCF, 2 runs (3 to 14 atoms): 18 to 142 s each on 8 vCPUs (AMD EPYC).", "relaxation of the likeliest forms by B3LYP-D4 in C-PCM water, in PySCF, 2 runs (3 to 14 atoms): 17 to 129 s each on 4 vCPUs (AMD EPYC).", "vibrations by B3LYP-D4 in C-PCM water, in PySCF, 2 runs (3 to 14 atoms): 5 to 218 s each on 4 vCPUs (AMD EPYC).", "def2-TZVPD single points in PySCF, in four functionals in SMD water, and in ωB97M-V also in C-PCM and a vacuum, 8 runs (3 to 24 atoms): 11 to 847 s each on 4 vCPUs (AMD EPYC, Intel Xeon).", "vibrations by B3LYP-D4 in C-PCM water, in PySCF, 5 runs (18 to 32 atoms): 216 to 1,838 s each on 16 vCPUs (AMD EPYC).", "a search of outer waters by a learned potential (OrbMol-v2, with a cheap continuum), 7 runs (50 to 68 atoms): 674 to 1,967 s each on 32 vCPUs (AMD EPYC, Intel Xeon).", "relaxation with outer waters by B3LYP-D4 in C-PCM water, in PySCF, 5 runs (50 to 57 atoms): 524 to 814 s each on 16 vCPUs (AMD EPYC, Intel Xeon).", "def2-TZVPD single points in PySCF, in three functionals in SMD water, 4 runs (50 to 54 atoms): 1,127 to 1,541 s each on 16 vCPUs (AMD EPYC, Intel Xeon).", "def2-TZVPD single points in PySCF, in three functionals in SMD water, 3 runs (57 to 68 atoms): 1,027 to 2,818 s each on 32 vCPUs (AMD EPYC, Intel Xeon).", "vibrations with outer waters by B3LYP-D4 in C-PCM water, in PySCF, 12 runs (50 to 68 atoms): 952 to 3,900 s each on 32 vCPUs (AMD EPYC, Intel Xeon).", "relaxation of the likeliest forms by B3LYP-D4 in C-PCM water, in PySCF, 2 runs (32 atoms): 306 to 1,310 s each on 16 vCPUs (AMD EPYC, Intel Xeon).", "def2-TZVPD single points in PySCF, in four functionals in SMD water, and in ωB97M-V also in C-PCM and a vacuum, 4 runs (29 to 32 atoms): 997 to 1,485 s each on 8 vCPUs (AMD EPYC).", "a search for forms with more bound waters by a learned potential (OrbMol-v2, with a cheap continuum), with single points by B3LYP-D4 in C-PCM water in PySCF (32 atoms): 114 s on 8 vCPUs (Intel Xeon).", "relaxation with outer waters by B3LYP-D4 in C-PCM water, in PySCF, 2 runs (65 to 68 atoms): 1,549 to 2,270 s each on 32 vCPUs (AMD EPYC, Intel Xeon)."]}